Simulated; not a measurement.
{"formula": "Zn2InRuO6", "space_group": "C2/c", "property": "altermagnetism and spin splitting", "method": {"name": "r²SCAN", "program": "dft", "known_error": "Its classing of a given order agreed with a second analysis for all 137 antiferromagnets in our tests, so it is as sure as the calculated order and structure."}, "notes": ["These values belong to the calculated collinear order, which may well not be the real one, and another order would have others.", "The remaining notes are on the crystal's structure and ground state.", "A non-collinear magnetic order, of which none was calculated, may be lower.", "r²SCAN can choose the wrong magnetic order, or give one to a crystal that really has none."], "caution": "The crystal's structure or ground state is in some doubt; see the notes after the results.", "values": {"is_altermagnet": false, "largest_spin_moment_within_a_sphere_μB": 1.46}, "structure": {"cell": {"a": 9.605, "b": 9.169, "c": 5.449, "beta": 97.62}, "sites": [["Zn", "8f", 0.1819, 0.0942, 0.302], ["In", "4e", 0, 0.4104, 0.25], ["Ru", "4e", 0, 0.773, 0.25], ["O", "8f", 0.1059, 0.2443, 0.0764], ["O", "8f", 0.1126, 0.401, 0.6264], ["O", "8f", 0.1248, 0.0905, 0.6365]], "relaxed_in": "r²SCAN", "starting_structure": "a calculated one from the Alexandria database"}, "ground_state": {"method": "r²SCAN", "program": "dft", "energy_above_hull_meV_per_atom": 24, "magnetic_order": "antiferromagnetic"}, "notes_on_the_results": {"notes": ["In the calculated order, spins are opposed in half of the Ru–Ru pairs at 4.98 Å and in none at 5.21 Å. The real crystal's pattern can be another.", "It isn't an altermagnet, since a translation takes one spin's atoms to the other's, which makes the two spins' bands the same at every k-point. None of the orders that were searched is one.", "The remaining notes are on the crystal's structure and ground state.", "Without a U, the gap in r²SCAN of a compound with moments on an open d shell can be several times too narrow.", "The ground state leaves out spin–orbit coupling, which is strong on Ru, and can change or remove the moments, and with them the order and any gap."]}}